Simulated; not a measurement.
{"formula": "CaNiTi2O6", "space_group": "C2/c", "property": "phonon spectrum", "method": {"name": "harmonic phonons by finite displacements in r²SCAN+U", "program": "Our DFT code for the forces and phonopy 4.13 for the interpolation, with our own scripts for the force constants and sums", "known_error": "In our tests of r²SCAN, 11 of 136 crystals with a measured structure had an imaginary mode, and in 7 crystals whose lowest mode was at 20i to 73i cm⁻¹, VASP's lay within 9 cm⁻¹ of it."}, "notes": ["The force constants are from frozen waves at 6 distinct wavevectors, on a superlattice that is at least 10 Å across.", "The LO–TO splitting is from Born charges and ε∞ found by perturbation theory in our DFT code with PBEsol+U, on the crystal as relaxed in PBEsol+U, with a U of 6.2 eV on Ni, so the longitudinal modes and the highest frequency are less sure than the rest.", "The optical frequencies at Γ are without the shift of the longitudinal modes.", "The zone's boundary is listed only where a wave doubles the cell.", "A negative frequency is an imaginary one.", "Wavevectors q are in the reciprocal axes of the conventional cell.", "The remaining notes are on the crystal's structure and ground state.", "In our tests on oxides of divalent Mn or Ni, the gap in r²SCAN with a U was mostly too narrow, by up to 1.8 eV.", "r²SCAN+U can choose the wrong magnetic order, or give one to a crystal that really has none."], "caution": "Some of these results are doubtful; see the notes after them.", "structure": {"cell": {"a": 10.968, "b": 8.862, "c": 5.397, "beta": 113.33}, "sites": [["Ca", "4e", 0, 0.1874, 0.25], ["Ni", "4e", 0, 0.5726, 0.25], ["Ti", "8f", 0.2311, 0.103, 0.8646], ["O", "8f", 0.1048, 0.4045, 0.1596], ["O", "8f", 0.1373, 0.0046, 0.0466], ["O", "8f", 0.1532, 0.2822, 0.7548]], "relaxed_in": "r²SCAN+U (U = 2.4 eV on Ni and 1.4 eV on Ti)", "starting_structure": "a calculated one from the Open Quantum Materials Database"}, "values": {"has_imaginary_modes": true, "most_imaginary_frequency_cm-1": -19, "most_imaginary_at": "q = (1, 0, 0)", "highest_frequency_cm-1": 871, "optical_frequencies_at_gamma_cm-1": [77, 79, 123, 141, 142, 148, 154, 159, 172, 176, 189, 192, 192, 202, 209, 218, 225, 237, 250, 252, 261, 267, 275, 280, 304, 306, 313, 331, 346, 350, 356, 369, 376, 383, 391, 415, 422, 433, 435, 442, 454, 513, 524, 526, 555, 557, 614, 619, 640, 647, 689, 707, 729, 775, 794, 799, 801], "highest_longitudinal_frequency_at_gamma_cm-1": 871, "frequencies_at_zone_boundary_cm-1": {"q = (1, 0, 0)": [-19, 40, 48, 91, 115, 116, 122, 139, 146, 151, 158, 170, 195, 202, 202, 203, 212, 215, 216, 220, 241, 243, 260, 263, 270, 271, 285, 294, 301, 307, 341, 344, 350, 363, 375, 384, 393, 394, 405, 428, 435, 437, 444, 456, 496, 534, 555, 558, 569, 598, 619, 652, 669, 677, 740, 751, 780, 792, 814, 861], "q = (1/2, 1/2, 0)": [24, 25, 70, 104, 104, 113, 130, 134, 147, 156, 160, 170, 174, 184, 190, 193, 198, 209, 219, 225, 249, 259, 260, 273, 275, 281, 294, 300, 309, 314, 335, 336, 349, 354, 374, 377, 391, 401, 420, 426, 433, 436, 452, 453, 504, 535, 544, 555, 559, 588, 614, 648, 692, 702, 723, 759, 792, 797, 804, 846], "q = (1/2, 1/2, 1/2)": [65, 87, 114, 119, 128, 130, 133, 133, 151, 157, 169, 173, 191, 198, 203, 205, 218, 222, 231, 238, 241, 245, 254, 269, 272, 275, 276, 294, 316, 323, 329, 339, 349, 354, 362, 366, 382, 390, 394, 402, 432, 437, 446, 448, 525, 529, 561, 578, 595, 602, 643, 646, 666, 716, 723, 753, 770, 788, 793, 823], "q = (0, 0, 1/2)": [95, 95, 106, 106, 113, 113, 126, 126, 148, 148, 156, 156, 195, 195, 206, 206, 218, 218, 240, 240, 251, 251, 268, 268, 270, 270, 286, 286, 311, 311, 335, 335, 347, 347, 354, 354, 396, 396, 417, 417, 443, 443, 445, 445, 537, 537, 560, 560, 603, 603, 646, 646, 685, 685, 725, 725, 783, 783, 808, 808], "q = (1, 0, 1/2)": [108, 108, 127, 127, 132, 132, 142, 142, 153, 153, 164, 164, 189, 189, 200, 200, 209, 209, 233, 233, 252, 252, 257, 257, 268, 268, 282, 282, 319, 319, 341, 341, 368, 368, 372, 372, 378, 378, 408, 408, 428, 428, 433, 433, 510, 510, 581, 581, 602, 602, 639, 639, 680, 680, 753, 753, 788, 788, 806, 806]}, "dispersion_cm-1": {"(ζ, 0, 0)": {"ζ = 0": [0, 0, 0, 77, 118, 123, 142, 144, 148, 158, 159, 172, 176, 189, 192, 192, 202, 209, 225, 226, 237, 250, 252, 267, 275, 280, 300, 306, 310, 313, 331, 346, 350, 359, 376, 378, 383, 391, 415, 433, 435, 435, 442, 454, 513, 526, 526, 557, 558, 614, 619, 647, 689, 707, 729, 742, 775, 799, 801, 825], "ζ = 1/2*": [29, 41, 56, 92, 108, 114, 139, 143, 146, 150, 156, 169, 178, 194, 194, 201, 202, 204, 219, 232, 240, 251, 260, 267, 275, 277, 291, 299, 305, 320, 324, 346, 355, 359, 365, 377, 386, 414, 415, 425, 428, 438, 442, 452, 501, 539, 542, 557, 560, 604, 614, 653, 682, 692, 742, 752, 763, 796, 807, 847], "ζ = 1": [-19, 40, 48, 91, 115, 116, 122, 139, 146, 151, 158, 170, 195, 202, 202, 203, 212, 215, 216, 220, 241, 243, 260, 263, 270, 271, 285, 294, 301, 307, 341, 344, 350, 363, 375, 384, 393, 394, 405, 428, 435, 437, 444, 456, 496, 534, 555, 558, 569, 598, 619, 652, 669, 677, 740, 751, 780, 792, 814, 861]}, "(0, ζ, 0)": {"ζ = 0": [0, 0, 0, 77, 79, 123, 141, 142, 148, 154, 159, 176, 176, 189, 192, 192, 208, 209, 218, 237, 245, 250, 252, 261, 275, 280, 292, 304, 306, 313, 331, 346, 350, 356, 369, 376, 391, 415, 417, 422, 433, 435, 454, 504, 513, 524, 526, 555, 557, 614, 619, 640, 653, 689, 729, 775, 792, 794, 799, 871], "ζ = 1/2*": [-38, 24, 49, 85, 115, 117, 130, 138, 141, 155, 162, 168, 182, 183, 190, 197, 208, 209, 212, 231, 242, 256, 258, 263, 282, 282, 291, 294, 319, 323, 329, 340, 340, 363, 368, 376, 392, 398, 421, 422, 427, 448, 453, 468, 507, 524, 548, 555, 557, 605, 621, 646, 654, 716, 722, 771, 782, 794, 805, 861], "ζ = 7/12*": [-43, 23, 55, 92, 108, 118, 132, 139, 151, 155, 157, 166, 180, 181, 192, 201, 208, 208, 215, 228, 238, 257, 259, 264, 275, 284, 288, 296, 319, 320, 331, 342, 343, 360, 367, 377, 394, 397, 419, 423, 428, 446, 453, 462, 504, 527, 552, 555, 558, 603, 621, 648, 653, 711, 729, 764, 782, 793, 807, 860], "ζ = 1": [-19, 40, 48, 91, 115, 116, 122, 139, 146, 151, 158, 170, 195, 202, 202, 203, 212, 215, 216, 220, 241, 243, 260, 263, 270, 271, 285, 294, 301, 307, 341, 344, 350, 363, 375, 384, 393, 394, 405, 428, 435, 437, 444, 456, 496, 534, 555, 558, 569, 598, 619, 652, 669, 677, 740, 751, 780, 792, 814, 861]}, "(0, 0, ζ)": {"ζ = 0": [0, 0, 0, 77, 93, 123, 142, 145, 148, 159, 172, 176, 178, 189, 192, 192, 202, 212, 219, 225, 237, 250, 252, 267, 272, 275, 280, 306, 306, 313, 331, 346, 350, 358, 376, 383, 391, 415, 421, 433, 435, 442, 450, 454, 513, 525, 526, 557, 614, 619, 639, 647, 689, 705, 707, 729, 775, 799, 801, 829], "ζ = 1/4*": [51, 62, 76, 107, 120, 129, 141, 142, 154, 158, 160, 170, 173, 182, 184, 196, 201, 212, 221, 229, 250, 253, 258, 265, 276, 286, 288, 300, 301, 307, 332, 342, 345, 350, 369, 373, 404, 405, 416, 421, 439, 441, 448, 449, 522, 531, 541, 566, 602, 614, 640, 648, 684, 696, 715, 731, 777, 795, 801, 820], "ζ = 1/2": [95, 95, 106, 106, 113, 113, 126, 126, 148, 148, 156, 156, 195, 195, 206, 206, 218, 218, 240, 240, 251, 251, 268, 268, 270, 270, 286, 286, 311, 311, 335, 335, 347, 347, 354, 354, 396, 396, 417, 417, 443, 443, 445, 445, 537, 537, 560, 560, 603, 603, 646, 646, 685, 685, 725, 725, 783, 783, 808, 808]}}, "density_of_states": {"bin_width_cm-1": 50, "percent_of_modes": [1, 4, 10, 11, 10, 11, 8, 8, 9, 1, 4, 5, 4, 3, 3, 5, 3, 0], "percent_imaginary": 0.1}, "mean_frequency_cm-1": null, "zero_point_energy_meV_per_atom": null, "vibrational_entropy_J_per_K_mol_atoms": null, "isochoric_heat_capacity_J_per_K_mol_atoms": null}, "ground_state": {"method": "r²SCAN+U", "program": "our DFT code", "energy_above_hull_meV_per_atom": 63, "magnetic_order": "ferromagnetic", "kind_of_order_is_decided_in_this_method": false}, "notes_on_the_results": {"notes": ["There are imaginary modes at 1 of the 6 wavevectors that were calculated. The lowest calculated mode is 19i cm⁻¹ at the zone-boundary point q = (1, 0, 0). It has 57% of its kinetic energy on O, 31% on Ti and 12% on Ca. O moves furthest. So the crystal would probably distort at 0 K, unless zero-point motion prevents it. Heat can make such a structure stable, which harmonic phonons can't show. The interpolation between the waves goes down to 43i cm⁻¹, which may be its own error.", "The sums over the modes don't count as values, since they need every mode to be real. With every imaginary mode taken as a real one of the same size, the sums over the zone give a mean frequency of 368 cm⁻¹, a zero-point energy of 68.4 meV per atom, and at 298 K an entropy of 19.0 and a heat capacity of 18.9 J/(K·mol of atoms).", "The forces are those of its calculated ferromagnetic order at 0 K.", "The dispersion's lines are in the reciprocal axes of the conventional cell, and run from Γ up to the wave that doubles the primitive cell. A point with * is interpolated, which is least sure for the lowest branches, and can make a real mode imaginary. At ζ = 0 the longitudinal modes have their shift for that direction. A mode with * that lies below the lowest calculated one may be the interpolation's own error. Here the interpolation may well make the lowest modes too soft.", "The remaining notes are on the crystal's structure and ground state.", "The crystal's relaxation moved far from the starting structure.", "The magnetic order is undecided, since the lowest states are too close to rank with confidence."]}, "run_times": {"this_property": ["Our DFT code, r²SCAN+U single point, 141 runs (spin-polarised): from 25 s (20 atoms, 64 k-points) to 2.5 min (40 atoms, 32 k-points) on 16 vCPUs, summing to 3.3 h.", "Our DFT code, PBEsol+U single point (20 atoms, 45 k-points, spin-polarised): 12 s on 4 vCPUs (AMD EPYC).", "Our DFT code, PBEsol+U single point (20 atoms, 180 k-points, spin-polarised): 16 s on 16 vCPUs (Intel Xeon).", "Our DFT code, PBEsol+U relaxation, 2 runs (20 atoms, 45 k-points, spin-polarised): 11 s (2 steps) and 37 s (18 steps) on 16 vCPUs (Intel Xeon).", "Our DFT code, PBEsol+U single point with band energies, 3 runs (20 atoms, 180 k-points, spin-polarised): from 24 s (bands at 79 k-points) to 33 s (bands at 16 k-points) on 16 vCPUs (Intel Xeon), summing to 85 s.", "Our DFT code, PBEsol+U DFPT permittivity and Born charges with their ground state (20 atoms, 45 k-points, further k-points of its own for the field's response, spin-polarised): 59 s on 16 vCPUs (Intel Xeon).", "phonopy, phonon spectrum and thermal properties from given force constants (20 atoms): 7 s on 4 vCPUs (AMD EPYC).", "phonopy, phonon density of states from given force constants (20 atoms): 4 s on 4 vCPUs (AMD EPYC).", "phonopy, phonon dispersion from given force constants (20 atoms): 2 s on 4 vCPUs (AMD EPYC).", "Together these used 53 vCPU-hours."]}}